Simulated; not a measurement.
{"series": "Ir(Me-amd)(CO)2* + H* → Ir(CO)2* + HMe-amd* (HMe-amd is N,N'-dimethylacetamidine, C4H10N2) (Me-amd is N,N'-dimethylacetamidinate, C4H9N2), on the clean faces of conductors", "what_changes": "the face", "about": "These values are gathered from the members' own records, and the series may have further members that aren't given here. A pair of members is compared in the methods that have both. The methods disagree on it if two put it in opposite orders, each by more than any stated margin, and it's otherwise too close to tell if one is within that margin. Signs are counted likewise. A percentage is null where the mean size is within the margin. Agreement between methods doesn't show that they're right.", "quantities": [{"quantity": "the reaction's energy, in eV", "methods_and_checks": ["Plane-wave PAW DFT. rev-vdW-DF2 made the structures and vibrations, from starts that learned potentials proposed, and r²SCAN+rVV10, optB88-vdW and RPBE are single points on those structures. optB88-vdW is close kin to rev-vdW-DF2, so their agreement shows little, and RPBE has no dispersion, so it binds large fragments too weakly. A star marks what is adsorbed. Each fragment is alone in its cell on a clean face, where a film that grows is crowded and rough. Energies are electronic, with no zero-point energy unless they say so. Against 9 binding energies of H, O and small molecules on Ru, Rh and Ir, derived from measurements, the mean absolute error was 0.33 eV (29% of the mean size) in rev-vdW-DF2, 0.49 (43%) in r²SCAN+rVV10, 0.33 (29%) in optB88-vdW and 0.29 (25%) in RPBE. In rev-vdW-DF2, all of them were too strong. RPBE's error is mostly that of NH₃ and two alkanes, which it binds too weakly or not at all. In rev-vdW-DF2, 7 differences between them of over 0.2 eV (0.61 on average) were 25% off, and 100% had the right sign. So rev-vdW-DF2 missed our pass mark (0.2 eV and 25%, with differences under 50% off and 85% right in sign). Trends between faces are barely tested. No measured case had a halogen, a precursor or a large ligand, or was on Mo or a compound. In all 26 whole reactions that were checked against tabulated enthalpies (of metal halides, carbonyls and RuO₄), all four methods put the way from the gaseous precursor to the film too far uphill, by a mean 1.6 to 1.9 eV a molecule (47% to 57% of the mean size). Their spread doesn't show this error, and how it's shared among the steps is unknown."], "members": [{"member": "Ir(111)", "rev-vdW-DF2": 0.02, "r²SCAN+rVV10": 0.0, "optB88-vdW": 0.05, "RPBE": 0.38}, {"member": "IrAl(110)", "rev-vdW-DF2": 0.1, "r²SCAN+rVV10": 0.19, "optB88-vdW": 0.06, "RPBE": 0.03}, {"member": "IrSi(011)", "rev-vdW-DF2": -0.64, "r²SCAN+rVV10": -0.57, "optB88-vdW": -0.73, "RPBE": -1.16}], "agreement": {"margin": 0.05, "all methods but RPBE": {"on_each_member's_sign": {"agree": 2, "disagree": 0, "too_close_to_tell": 1}, "on_each_pair's_order": {"agree": 2, "disagree": 0, "too_close_to_tell": 1}}, "all methods": {"on_each_member's_sign": {"agree": 1, "disagree": 0, "too_close_to_tell": 2}, "on_each_pair's_order": {"agree": 2, "disagree": 1}}, "r²SCAN+rVV10 against rev-vdW-DF2": {"on_each_member's_sign": {"agree": 2, "disagree": 0, "too_close_to_tell": 1}, "on_each_pair's_order": {"agree": 3, "disagree": 0}, "mean_difference": 0.0467, "mean_absolute_difference_as_percent_of_the_mean_size": 23.7, "mean_absolute_difference_in_changes_between_members_as_percent_of_their_mean_size": 14.9}, "optB88-vdW against rev-vdW-DF2": {"on_each_member's_sign": {"agree": 2, "disagree": 0, "too_close_to_tell": 1}, "on_each_pair's_order": {"agree": 2, "disagree": 0, "too_close_to_tell": 1}, "mean_difference": -0.0333, "mean_absolute_difference_as_percent_of_the_mean_size": 21.1, "mean_absolute_difference_in_changes_between_members_as_percent_of_their_mean_size": 16.2}, "RPBE against rev-vdW-DF2": {"on_each_member's_sign": {"agree": 1, "disagree": 0, "too_close_to_tell": 2}, "on_each_pair's_order": {"agree": 2, "disagree": 1}, "mean_difference": -0.0767, "mean_absolute_difference_as_percent_of_the_mean_size": 125.0, "mean_absolute_difference_in_changes_between_members_as_percent_of_their_mean_size": 118.9}}}, {"quantity": "the barrier, as the rise from the reactants to the highest of them, the top and the products, in eV", "methods_and_checks": ["Plane-wave PAW DFT. rev-vdW-DF2 made the structures and vibrations, from starts that learned potentials proposed, and r²SCAN+rVV10, optB88-vdW and RPBE are single points on those structures. optB88-vdW is close kin to rev-vdW-DF2, so their agreement shows little, and RPBE has no dispersion, so it binds large fragments too weakly. A star marks what is adsorbed. Each fragment is alone in its cell on a clean face, where a film that grows is crowded and rough. Energies are electronic, with no zero-point energy unless they say so. Against 15 barriers of small molecules on Ru, Rh, Ir and NiAl, derived from measurements (three are those of functionals that match molecular beams, one of them RPBE), the mean absolute error was 0.41 eV (46% of the mean size) in rev-vdW-DF2, 0.50 (55%) in r²SCAN+rVV10, 0.35 (39%) in optB88-vdW and 0.16 (18%) in RPBE. On average rev-vdW-DF2 put the 7 from the gas 0.56 eV (77%) too low, the 5 splittings on the surface 0.29 eV (31%) too low and the 3 recombinations 0.28 eV (22%) too high. In rev-vdW-DF2, 29 differences between them of over 0.2 eV (0.87 on average) were 58% off, and 86% had the right sign. So rev-vdW-DF2 missed our pass mark (0.2 eV and 25%, with differences under 50% off and 85% right in sign). RPBE met it. Trends between faces are barely tested. No measured case had a halogen, a precursor or a large ligand, or was on Mo or a silicide. In all 26 whole reactions that were checked against tabulated enthalpies (of metal halides, carbonyls and RuO₄), all four methods put the way from the gaseous precursor to the film too far uphill, by a mean 1.6 to 1.9 eV a molecule (47% to 57% of the mean size). Their spread doesn't show this error, and how it's shared among the steps is unknown."], "members": [{"member": "Ir(111)", "note": "The reactants are still whole on both sides of this saddle, so it only changes how they're bound.", "rev-vdW-DF2": 1.06, "r²SCAN+rVV10": 1.11, "optB88-vdW": 1.1, "RPBE": 1.78}, {"member": "IrAl(110)", "rev-vdW-DF2": 1.05, "r²SCAN+rVV10": 1.11, "optB88-vdW": 1.08, "RPBE": 0.96}, {"member": "IrSi(011)", "rev-vdW-DF2": 0.48, "r²SCAN+rVV10": 0.54, "optB88-vdW": 0.5, "RPBE": 0.43}], "agreement": {"margin": 0.05, "all methods but RPBE": {"on_each_member's_sign": {"agree": 3, "disagree": 0}, "on_each_pair's_order": {"agree": 2, "disagree": 0, "too_close_to_tell": 1}}, "all methods": {"on_each_member's_sign": {"agree": 3, "disagree": 0}, "on_each_pair's_order": {"agree": 2, "disagree": 0, "too_close_to_tell": 1}}, "r²SCAN+rVV10 against rev-vdW-DF2": {"on_each_member's_sign": {"agree": 3, "disagree": 0}, "on_each_pair's_order": {"agree": 2, "disagree": 0, "too_close_to_tell": 1}, "mean_difference": 0.0567, "mean_absolute_difference_as_percent_of_the_mean_size": 6.6, "mean_absolute_difference_in_changes_between_members_as_percent_of_their_mean_size": 1.7}, "optB88-vdW against rev-vdW-DF2": {"on_each_member's_sign": {"agree": 3, "disagree": 0}, "on_each_pair's_order": {"agree": 2, "disagree": 0, "too_close_to_tell": 1}, "mean_difference": 0.03, "mean_absolute_difference_as_percent_of_the_mean_size": 3.5, "mean_absolute_difference_in_changes_between_members_as_percent_of_their_mean_size": 3.4}, "RPBE against rev-vdW-DF2": {"on_each_member's_sign": {"agree": 3, "disagree": 0}, "on_each_pair's_order": {"agree": 2, "disagree": 0, "too_close_to_tell": 1}, "mean_difference": 0.193, "mean_absolute_difference_as_percent_of_the_mean_size": 33.2, "mean_absolute_difference_in_changes_between_members_as_percent_of_their_mean_size": 139.7}}}]}